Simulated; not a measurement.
{"formula": "NiV2(NH3)2O6", "space_group": "Pnma", "property": "effective masses", "method": {"name": "r²SCAN+U without spin–orbit coupling or phonons, as the bare bands' conductivity masses, averaged over each edge's carriers at 300 K", "program": "The DFT code and BoltzTraP2 26.3.1"}, "notes": ["A carrier's mass is the harmonic mean over directions.", "The distance to the next band is the least at one k-point, among the states within 0.1 eV of the edge.", "A density-of-states mass is that of one band with both spins which would hold as many carriers.", "The moments are held in their order, which a real crystal may have lost at 300 K. Another order, even of nearly the same energy, can halve or double a heavy mass.", "These masses can depend strongly on the U, and with the same U two codes differed by a quarter in one of our tests. Real carriers in such a crystal may hop as small polarons, which are left out.", "Coordinates of k are in the reciprocal axes of the conventional cell.", "The remaining notes are on the crystal's structure and ground state.", "In our tests on oxides of divalent Mn or Ni, the gap in r²SCAN with a U was mostly too narrow, by up to 1.8 eV.", "r²SCAN+U can choose the wrong magnetic order, or give one to a crystal that really has none."], "caution": "Some of these results are doubtful; see the notes after them.", "values": {"electron_mass_mₑ": 2.5, "electron_masses_by_direction_mₑ": {"along a": 0.98, "along c": 9.1, "along b": 12}, "electron_density_of_states_mass_mₑ": 2.3, "effective_density_of_conduction_states_at_300_K_per_cm3": 8.9e+19, "conduction_bottom_at": "Γ", "distance_to_the_next_conduction_band_of_its_spin_eV": 0.0, "distance_to_the_conduction_bottom_of_the_other_spin_eV": 0.06, "hole_mass_mₑ": 18, "hole_masses_by_direction_mₑ": {"along a": 15, "along c": 18, "along b": 23}, "hole_density_of_states_mass_mₑ": 9.2, "effective_density_of_valence_states_at_300_K_per_cm3": 7e+20, "valence_top_at": "near k = (0, 0.02, 0.37)", "distance_to_the_next_valence_band_of_its_spin_eV": 0.0, "distance_to_the_valence_top_of_the_other_spin_eV": 0.66}, "structure": {"cell": {"a": 5.616, "b": 11.029, "c": 12.021}, "sites": [["Ni", "4c", 0.0091, 0.25, 0.0377], ["V", "8d", 0.1826, 0.5295, 0.1637], ["O", "8d", 0.0612, 0.0641, 0.7468], ["O", "8d", 0.1704, 0.6164, 0.053], ["O", "8d", 0.1796, 0.1157, 0.13], ["N", "4c", 0.2319, 0.25, 0.3506], ["N", "4c", 0.2814, 0.25, 0.9227], ["H", "4c", 0.0661, 0.25, 0.3844], ["H", "4c", 0.4521, 0.25, 0.9507], ["H", "8d", 0.2332, 0.6766, 0.3721], ["H", "8d", 0.237, 0.1778, 0.2981]], "relaxed_in": "r²SCAN+U (U = 2.4 eV on Ni and 1 eV on V)", "starting_structure": "a calculated one from the Materials Project"}, "ground_state": {"method": "r²SCAN+U", "program": "dft", "energy_above_hull_meV_per_atom": 22, "magnetic_order": "ferromagnetic", "kind_of_order_is_decided_in_this_method": false}, "notes_on_the_results": {"notes": ["The valence band comes within 0.02 eV of its top at Γ too.", "The remaining notes are on the crystal's structure and ground state.", "The magnetic order is undecided, since the lowest states are too close to rank with confidence.", "The gap depends on the order: in r²SCAN+U and on the same k-points, another state, with opposed spins and no net moment, has a gap that is 0.05 eV wider."], "on_the_method": {"known_error": "We have no test on magnets or on bands as narrow as its holes', whose masses depend strongly on the functional and the U, and whose real carriers often hop as small polarons."}}, "run_times": {"this_property": ["r²SCAN+U single point with band energies, 8 runs (68 atoms, 72 k-points, spin-polarised): from 38 s (bands at 1 k-point) to 5.0 min (bands at 160 k-points) on 16 vCPUs (AMD EPYC), summing to 23 min.", "BoltzTraP2, band interpolation and Boltzmann transport (68 atoms, 12 bands, 339 irreducible k-points): 4 s on 4 vCPUs (AMD EPYC).", "Together these used 6.2 vCPU-hours."]}}